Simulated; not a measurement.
{"formula": "Y4Co3In16", "space_group": "P4/mmm", "property": "orbital make-up of the electronic states", "method": {"name": "r²SCAN, with Löwdin's projections of the states", "program": "our DFT code", "known_error": "In our tests on 61 crystals, our DFT code and VASP agreed within 0.05 eV on a centre and 1 point on a share nine times in ten, but another choice of orbitals often changes a share by 10 to 60% of itself, and typically moves a centre by 0.1 eV, or by 0.3 for an early metal's d and 0.7 for a metal's p."}, "notes": ["Our DFT code projects the states on free atoms' orbitals, made orthogonal by Löwdin's method, and our own script averages over energy, so counts and shares are approximate.", "A shell's centre is the mean energy of the middle 80% of its filled states, over all its element's atoms, and its marks are the means around their 10% and 90% points. Its count includes its share of the bonds, so a formally empty shell has one too.", "Energies are from the Fermi level, and states are counted down to −12 eV, or −17 for Y 4d, In 5s and In 5p. A shell may have gaps between its marks, so its centre is a mean and needn't be a level. Weight in a distant band can pull a mark far out, and the centre too.", "Densities of states are of both spins, and are converged to about 5%, except beside narrow peaks and in dips. Those at the Fermi level are averaged over about 0.1 eV, so beside a steep edge they take in its tail.", "The rest of the states lies in shells that aren't named, such as most elements' outer s, or in no orbital, as between the atoms. Most metals' empty p shells aren't projected on, so their neighbours' counts and shares take in part of that weight.", "The d shell of Y is wide enough to take in part of the neighbours' states, so its weight in the filled states and at the Fermi level can be too high.", "These states are calculated without spin–orbit coupling, which would split In 5p.", "The remaining notes are on the crystal's structure and ground state.", "r²SCAN puts the magnetic metals Cr, Fe and Co too low in energy beside many of their compounds, so one that has been made can seem unstable, most of all where that element is among its competing phases."], "caution": "The crystal's structure or ground state is in some doubt; see the notes after the results.", "structure": {"cell": {"a": 6.514, "c": 12.1}, "sites": [["Y", "4i", 0, 0.5, 0.196], ["Co", "1a", 0, 0, 0], ["Co", "2e", 0, 0.5, 0.5], ["In", "2g", 0, 0, 0.2099], ["In", "2h", 0.5, 0.5, 0.1948], ["In", "4j", 0.2719, 0.2719, 0], ["In", "8r", 0.2503, 0.2503, 0.3823]], "relaxed_in": "r²SCAN", "starting_structure": "a guess, made by putting other elements into another crystal's structure, and relaxing or resizing it with learned potentials"}, "values": {"filled_shells": {"Y 4d": {"electrons_per_atom": 2.3, "centre_eV": -2.35, "lower_mark_eV": -6.1, "upper_mark_eV": -0.5}, "Co 3d": {"electrons_per_atom": 8.0, "centre_eV": -1.41, "lower_mark_eV": -2.6, "upper_mark_eV": -0.6}, "In 5s": {"electrons_per_atom": 1.1, "centre_eV": -5.85, "lower_mark_eV": -8.9, "upper_mark_eV": -2.5}, "In 5p": {"electrons_per_atom": 2.1, "centre_eV": -3.3, "lower_mark_eV": -7.5, "upper_mark_eV": -0.8}}, "states_at_the_fermi_level_per_eV_per_atom": 0.24, "mean_states_per_eV_per_atom_in_ranges_from_the_fermi_level": {"−1.5 to 0 eV": 0.74, "−0.3 to 0 eV": 0.28, "0 to 0.3 eV": 0.27, "0 to 1.5 eV": 0.44}, "shares_at_the_fermi_level_percent": {"In 5p": 39, "Co 3d": 29, "Y 4d": 22, "In 5s": 8, "the rest": 3}, "states_at_the_fermi_level_per_eV_per_atom_of_its_element": {"Y 4d": 0.29, "Co 3d": 0.52, "In 5s": 0.026, "In 5p": 0.13}}, "ground_state": {"method": "r²SCAN", "program": "our DFT code", "energy_above_hull_meV_per_atom": 34, "magnetic_order": "antiferromagnetic", "kind_of_order_is_decided_in_this_method": false}, "notes_on_the_results": {"notes": ["Within 1.5 eV of the Fermi level the density of states, per eV and atom and averaged over about 0.1 eV, is highest (1.21) at −1.10 eV. It stays above half of that from −2.48 to −0.53 eV, which reaches beyond those 1.5 eV. Within 1.5 eV of the Fermi level it is lowest (0.24) at the Fermi level.", "The remaining notes are on the crystal's structure and ground state.", "The magnetic order is undecided, since the lowest states are too close to rank with confidence. Only some starts reach its moments, and DFT often gives such a metal moments that the real one lacks, so this one's may not be real."]}, "run_times": {"this_property": ["Our DFT code, r²SCAN single point with density of states, 2 runs (23 atoms, 600-point k-mesh for the density of states, spin-polarised): 3.1 min (108 k-points) and 7.0 min (320 k-points) on 16 vCPUs."]}}